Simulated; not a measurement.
{"material": "Ir(111) on Mo₂C(111) (ζ-Fe₂N structure)", "family": "metal films on ceramics with which they would react", "design": {"metal": "Ir(111)", "substrate": "Mo2C(111)"}, "interface": "Ir(111) on Mo₂C(111) (ζ-Fe₂N structure)", "metal_structure": "fcc", "model": "A clean film on a clean face, at 0 K. It is strained to a common cell with at least six of its atoms to a layer, and never to a smaller one or a multiple of that, even where the two lattices match, so it usually meets the face at many different sites. The work of adhesion is the work to part them, or twice the metal's surface energy if that is less. The contact angle follows from it by the Young–Dupré equation.", "method": "r²SCAN+rVV10 with PAW at 450 eV, in the DFT code. The learned potential PET-MAD searched for the face's reconstruction and the film's placing, and DFT relaxed the lowest that it found, with the ceramic's lower half held and the film's outer layers rigid. There is no dipole correction. Each material's crystal and surface energy, and an insulator's band edges, were calculated once beforehand, and aren't among this design's timed runs.", "check_against_measurements": {"summary": "This method failed its check. On 45 pairs that would react, changes in the work of adhesion were 1.3 J/m² from those of liquid drops, mostly read at second hand, where 0.45 was allowed and predicting none gives 0.94. Under half of the large changes had the right sign. The drops' works were divided by 0.78, for temperature. A real drop lies on the products of its reaction, while this film lies on the unreacted crystal. The angle was not scored, and the height and any barrier are unchecked.", "properties": {}}, "work_of_adhesion_J_per_m2": 4.23, "work_to_part_J_per_m2": 4.23, "work_to_part_before_sides_relax_J_per_m2": 5.24, "work_to_part_by_PET_MAD_J_per_m2": 3.44, "given_back_as_sides_relax_J_per_m2": {"film": 0.4, "ceramic": 0.61}, "contact_angle_degrees": 63, "metal_surface_energy_J_per_m2": 2.91, "ceramic_surface_energy_mean_of_both_faces_J_per_m2": 3.09, "first_layer_above_highest_ceramic_atom_angstrom": 1.67, "first_layer_to_nearest_ceramic_atom": {"Ir–Mo": {"least_angstrom": 2.39, "mean_angstrom": 2.61, "film_atoms": 15, "film_atoms_near_the_least": 12, "near_means_within_angstrom": 0.35}, "Ir–C": {"least_angstrom": 2.28, "mean_angstrom": 3.06, "film_atoms": 15, "film_atoms_near_the_least": 2, "near_means_within_angstrom": 0.35}}, "in_the_top_angstrom_of_a_cell_of_the_bare_face": "3 Mo and 2 C", "area_angstrom2": 98.0, "film_principal_strains": [0.0477, -0.0208], "angle_as_laid_between_film_shortest_in_plane_bond_and_face_shortest_repeat_degrees": 0.0, "k_mesh": [3, 2, 1], "crystals": ["Mo₂C is indexed in Pbcn, with a = 4.718 Å, b = 6.040 Å, c = 5.197 Å, as DFT relaxed it. It started from the Materials Project's entry mp-1552, which PET-MAD relaxed first."], "structure_relaxed_by_PET_MAD": {"cell_angstrom": [[3.848, 6.978, 0.0], [-10.191, 6.978, 0.0], [0.0, 0.0, 27.692]], "elements": ["Mo", "Mo", "Mo", "Mo", "Mo", "Mo", "C", "C", "C", "C", "Mo", "Mo", "Mo", "Mo", "C", "C", "C", "C", "Mo", "Mo", "Mo", "Mo", "Mo", "Mo", "Mo", "Mo", "Mo", "Mo", "Mo", "Mo", "C", "C", "C", "C", "Mo", "Mo", "Mo", "Mo", "C", "C", "C", "C", "Mo", "Mo", "Mo", "Mo", "Mo", "Mo", "Mo", "Mo", "Mo", "Mo", "Mo", "Mo", "C", "C", "C", "C", "Mo", "Mo", "Mo", "Mo", "C", "C", "C", "C", "Mo", "Mo", "Mo", "Mo", "Mo", "Mo", "Ir", "Ir", "Ir", "Ir", "Ir", "Ir", "Ir", "Ir", "Ir", "Ir", "Ir", "Ir", "Ir", "Ir", "Ir", "Ir", "Ir", "Ir", "Ir", "Ir", "Ir", "Ir", "Ir", "Ir", "Ir", "Ir", "Ir", "Ir", "Ir", "Ir", "Ir", "Ir", "Ir", "Ir", "Ir", "Ir", "Ir", "Ir", "Ir", "Ir", "Ir", "Ir", "Ir", "Ir", "Ir", "Ir", "Ir", "Ir", "Ir", "Ir", "Ir", "Ir", "Ir", "Ir", "Ir", "Ir", "Ir", "Ir", "Ir", "Ir"], "positions_angstrom": [[-7.443, 7.814, 5.5], [-0.423, 7.814, 5.5], [-4.638, 7.441, 6.064], [2.382, 7.441, 6.064], [-2.413, 5.487, 6.278], [-5.585, 12.465, 6.278], [-6.003, 9.079, 6.064], [-2.832, 2.102, 6.064], [2.575, 5.328, 6.086], [-4.445, 5.328, 6.086], [0.549, 5.262, 6.608], [-6.471, 5.262, 6.608], [-7.503, 10.36, 6.91], [-4.332, 3.382, 6.91], [0.608, 3.217, 6.891], [-2.564, 10.195, 6.891], [-0.928, 6.743, 7.039], [-7.948, 6.743, 7.039], [-4.608, 10.121, 7.264], [-1.436, 3.144, 7.264], [-9.464, 8.181, 7.472], [-2.444, 8.181, 7.472], [-6.464, 7.887, 8.03], [0.555, 7.887, 8.03], [2.688, 6.031, 8.271], [-4.332, 6.031, 8.271], [-1.433, 5.739, 8.809], [-4.605, 12.717, 8.809], [0.778, 3.809, 9.06], [-2.394, 10.786, 9.06], [-9.906, 7.17, 9.286], [-2.886, 7.17, 9.286], [-1.3, 3.682, 9.286], [-4.472, 10.659, 9.286], [-6.55, 10.526, 9.51], [-3.379, 3.549, 9.51], [-4.32, 8.634, 9.919], [-1.161, 1.65, 9.849], [-6.39, 8.494, 10.099], [0.622, 8.502, 10.119], [2.19, 5.049, 9.982], [-4.812, 4.969, 10.088], [-8.476, 8.372, 10.269], [-1.448, 8.34, 10.316], [0.739, 6.445, 10.594], [-6.242, 6.433, 10.548], [-6.505, 13.06, 11.009], [-3.33, 6.114, 11.055], [-1.136, 4.253, 11.378], [-4.379, 11.266, 11.315], [1.828, 3.936, 11.666], [-5.25, 3.936, 11.891], [-6.298, 8.981, 12.16], [0.779, 8.978, 12.184], [0.312, 5.367, 12.349], [-6.776, 5.493, 12.254], [-8.394, 8.944, 12.362], [-1.288, 8.838, 12.376], [-0.255, 1.641, 12.426], [-3.352, 8.732, 12.628], [-1.155, 6.852, 13.01], [-8.25, 6.978, 13.046], [3.74, 6.687, 13.069], [-3.217, 6.681, 13.117], [-4.913, 10.097, 13.206], [-1.504, 3.14, 13.237], [1.705, 6.516, 13.387], [-5.25, 6.617, 13.257], [-6.368, 11.632, 13.475], [-3.044, 4.554, 13.427], [0.534, 3.791, 13.87], [-3.432, 11.364, 13.855], [-10.259, 17.252, 15.596], [-11.818, 19.527, 15.605], [-4.504, 12.857, 15.596], [-5.85, 15.167, 15.322], [-7.642, 17.294, 15.512], [-8.983, 19.665, 15.669], [-10.453, 21.854, 15.508], [-2.914, 14.919, 15.147], [-4.138, 17.191, 15.559], [-6.183, 19.661, 15.543], [-11.449, 14.908, 15.586], [-12.801, 17.044, 15.71], [-1.498, 17.192, 15.463], [-7.204, 12.762, 15.668], [-8.723, 14.974, 15.572], [-10.123, 15.707, 17.855], [-11.648, 18.014, 17.843], [-4.252, 11.054, 17.77], [-5.818, 13.424, 17.834], [-7.311, 15.737, 17.762], [-8.851, 18.055, 17.799], [-10.42, 20.368, 17.827], [-3.019, 13.413, 17.776], [-4.528, 15.73, 17.766], [-6.016, 18.024, 17.729], [-7.546, 20.373, 17.84], [-12.963, 15.666, 17.892], [-1.716, 15.72, 17.751], [-3.21, 18.07, 17.832], [-8.643, 13.408, 17.83], [-10.035, 14.153, 19.979], [-11.56, 16.479, 19.979], [-4.177, 9.501, 19.979], [-5.702, 11.827, 19.979], [-7.227, 14.153, 19.979], [-8.752, 16.479, 19.979], [-10.278, 18.805, 19.979], [-2.894, 11.827, 19.979], [-4.419, 14.153, 19.979], [-5.945, 16.479, 19.979], [-7.47, 18.805, 19.979], [-8.995, 21.13, 19.979], [-1.612, 14.153, 19.979], [-3.137, 16.479, 19.979], [-4.662, 18.805, 19.979], [-10.197, 17.254, 22.192], [-11.722, 19.58, 22.192], [-4.339, 12.602, 22.192], [-5.864, 14.928, 22.192], [-7.389, 17.254, 22.192], [-8.914, 19.58, 22.192], [-10.439, 21.906, 22.192], [-3.056, 14.928, 22.192], [-4.581, 17.254, 22.192], [-6.106, 19.58, 22.192], [-11.48, 14.928, 22.192], [-13.005, 17.254, 22.192], [-1.773, 17.254, 22.192], [-7.147, 12.602, 22.192], [-8.672, 14.928, 22.192]]}, "structure_relaxed_by_DFT": {"cell_angstrom": [[3.848, 6.978, 0.0], [-10.191, 6.978, 0.0], [0.0, 0.0, 27.692]], "elements": ["Mo", "Mo", "Mo", "Mo", "Mo", "Mo", "C", "C", "C", "C", "Mo", "Mo", "Mo", "Mo", "C", "C", "C", "C", "Mo", "Mo", "Mo", "Mo", "Mo", "Mo", "Mo", "Mo", "Mo", "Mo", "Mo", "Mo", "C", "C", "C", "C", "Mo", "Mo", "Mo", "Mo", "C", "C", "C", "C", "Mo", "Mo", "Mo", "Mo", "Mo", "Mo", "Mo", "Mo", "Mo", "Mo", "Mo", "Mo", "C", "C", "C", "C", "Mo", "Mo", "Mo", "Mo", "C", "C", "C", "C", "Mo", "Mo", "Mo", "Mo", "Mo", "Mo", "Ir", "Ir", "Ir", "Ir", "Ir", "Ir", "Ir", "Ir", "Ir", "Ir", "Ir", "Ir", "Ir", "Ir", "Ir", "Ir", "Ir", "Ir", "Ir", "Ir", "Ir", "Ir", "Ir", "Ir", "Ir", "Ir", "Ir", "Ir", "Ir", "Ir", "Ir", "Ir", "Ir", "Ir", "Ir", "Ir", "Ir", "Ir", "Ir", "Ir", "Ir", "Ir", "Ir", "Ir", "Ir", "Ir", "Ir", "Ir", "Ir", "Ir", "Ir", "Ir", "Ir", "Ir", "Ir", "Ir", "Ir", "Ir", "Ir", "Ir"], "positions_angstrom": [[-7.443, 7.814, 5.5], [-0.423, 7.814, 5.5], [-4.638, 7.441, 6.064], [2.382, 7.441, 6.064], [-2.413, 5.487, 6.278], [-5.585, 12.465, 6.278], [-6.003, 9.079, 6.064], [-2.832, 2.102, 6.064], [2.575, 5.328, 6.086], [-4.445, 5.328, 6.086], [0.549, 5.262, 6.608], [-6.471, 5.262, 6.608], [-7.503, 10.36, 6.91], [-4.332, 3.382, 6.91], [0.608, 3.217, 6.891], [-2.564, 10.195, 6.891], [-0.928, 6.743, 7.039], [-7.948, 6.743, 7.039], [-4.608, 10.121, 7.264], [-1.436, 3.144, 7.264], [-9.464, 8.181, 7.472], [-2.444, 8.181, 7.472], [-6.464, 7.887, 8.03], [0.555, 7.887, 8.03], [2.688, 6.031, 8.271], [-4.332, 6.031, 8.271], [-1.433, 5.739, 8.809], [-4.605, 12.717, 8.809], [0.778, 3.809, 9.06], [-2.394, 10.786, 9.06], [-9.906, 7.17, 9.286], [-2.886, 7.17, 9.286], [-1.3, 3.682, 9.286], [-4.472, 10.659, 9.286], [-6.55, 10.526, 9.51], [-3.379, 3.549, 9.51], [-4.292, 8.649, 9.925], [-1.148, 1.655, 9.864], [-6.366, 8.501, 10.111], [0.628, 8.52, 10.133], [2.194, 5.024, 9.991], [-4.807, 4.959, 10.1], [-8.473, 8.379, 10.261], [-1.458, 8.348, 10.346], [0.751, 6.44, 10.549], [-6.254, 6.425, 10.526], [-6.522, 13.074, 10.998], [-3.328, 6.123, 11.055], [-1.142, 4.316, 11.328], [-4.378, 11.296, 11.298], [1.868, 3.94, 11.697], [-5.277, 3.935, 11.877], [-6.289, 8.996, 12.166], [0.777, 8.969, 12.221], [0.322, 5.422, 12.296], [-6.765, 5.517, 12.232], [-8.379, 8.921, 12.33], [-1.296, 8.842, 12.421], [-0.253, 1.697, 12.415], [-3.362, 8.746, 12.643], [-1.18, 6.86, 13.052], [-8.247, 6.983, 13.044], [3.755, 6.747, 13.036], [-3.236, 6.686, 13.13], [-4.93, 10.134, 13.219], [-1.531, 3.208, 13.194], [1.708, 6.561, 13.348], [-5.268, 6.668, 13.274], [-6.372, 11.688, 13.442], [-3.11, 4.529, 13.407], [0.431, 3.928, 13.827], [-3.458, 11.395, 13.838], [-10.265, 17.262, 15.564], [-11.807, 19.541, 15.561], [-4.507, 12.893, 15.578], [-5.961, 15.134, 15.313], [-7.637, 17.303, 15.546], [-8.95, 19.682, 15.572], [-10.477, 21.904, 15.47], [-2.91, 14.939, 15.151], [-4.245, 17.193, 15.517], [-6.2, 19.707, 15.526], [-11.485, 14.942, 15.574], [-12.815, 17.083, 15.67], [-1.583, 17.224, 15.436], [-7.23, 12.742, 15.635], [-8.708, 14.986, 15.533], [-10.114, 15.724, 17.792], [-11.658, 18.036, 17.792], [-4.257, 11.081, 17.717], [-5.832, 13.417, 17.792], [-7.313, 15.746, 17.717], [-8.868, 18.09, 17.763], [-10.403, 20.376, 17.771], [-3.003, 13.424, 17.745], [-4.543, 15.736, 17.706], [-6.018, 18.038, 17.689], [-7.546, 20.385, 17.783], [-12.969, 15.688, 17.824], [-1.706, 15.73, 17.709], [-3.225, 18.071, 17.769], [-8.658, 13.431, 17.781], [-10.027, 14.16, 19.92], [-11.552, 16.486, 19.92], [-4.169, 9.509, 19.92], [-5.694, 11.834, 19.92], [-7.219, 14.16, 19.92], [-8.744, 16.486, 19.92], [-10.27, 18.812, 19.92], [-2.886, 11.834, 19.92], [-4.411, 14.16, 19.92], [-5.937, 16.486, 19.92], [-7.462, 18.812, 19.92], [-8.987, 21.138, 19.92], [-1.604, 14.16, 19.92], [-3.129, 16.486, 19.92], [-4.654, 18.812, 19.92], [-10.189, 17.262, 22.134], [-11.714, 19.587, 22.134], [-4.331, 12.61, 22.134], [-5.856, 14.936, 22.134], [-7.381, 17.262, 22.134], [-8.906, 19.587, 22.134], [-10.431, 21.913, 22.134], [-3.048, 14.936, 22.134], [-4.573, 17.262, 22.134], [-6.098, 19.587, 22.134], [-11.472, 14.936, 22.134], [-12.997, 17.262, 22.134], [-1.765, 17.262, 22.134], [-7.139, 12.61, 22.134], [-8.664, 14.936, 22.134]]}, "notes_on_the_results": {"warnings": ["By PET-MAD's energies of known phases, these two would react, by 0.28 eV an atom. This is their contact before any new phase has grown."]}, "run_times": ["search of a film's placings with PET-MAD (132 atoms): 104 s on 16 vCPUs (AMD EPYC).", "r²SCAN+rVV10 relaxation of a slab, 5 runs (60 to 132 atoms): 28 to 373 s each on 16 vCPUs (AMD EPYC)."]}